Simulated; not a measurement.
{"formula": "HfFeSi2", "space_group": "Immm", "property": "surface energy and work function", "of": {"face": "(0 0 1)", "terminations": ["Fe2Si4, with 2 Hf at 1.61 Å beneath it as cut", "2 Hf, with 2 Si at 0.70 Å beneath it as cut"]}, "method": {"name": "r²SCAN on a slab", "program": "dft", "known_error": "In our r²SCAN tests on four faces of Fe and Ni, work functions were 0.25 to 1.0 eV too low, and Fe's mean surface energy matched measurement; other magnets' are untested."}, "notes": ["The slab was started in the crystal's magnetic order, and no other was tried at the face.", "The surface stress is rough: in our test on one face of a metal, it went from 0.8 to 1.9 N/m with the mesh and the thickness.", "The moments are sizes, for each element's outermost atoms, however deep those lie. Each is within a sphere whose radius is about 0.4 of its atom's shortest bond, so a change in that bond at the face changes the value by that alone.", "The cut breaks 25.4 Hf–Si (2.74 to 2.86 Å), 15.3 Hf–Fe (3.00 to 3.12 Å), 5.1 Fe–Si (2.43 Å) and 5.1 Hf–Hf (3.22 Å) bonds per nm², for the two new faces together.", "The slab's two sides differ, so its energy and stress are their means, and any pair of numbers is in the order of the terminations.", "The slab is bare and stoichiometric. A learned potential (PET-OMat) chose its cut and starting positions, from which r²SCAN relaxed it, with its middle held. A reconstruction may have been missed, and no other thickness was tried.", "The values leave out spin–orbit coupling.", "The remaining notes are on the crystal's structure and ground state.", "r²SCAN puts the magnetic metals Cr, Fe and Co too low in energy beside many of their compounds, so one that has been made can seem unstable, most of all where that element is among its competing phases.", "r²SCAN can give a metal moments that are too large, or that the real one lacks, and can choose the wrong order."], "caution": "Some of these results are doubtful; see the notes after them.", "values": {"mean_surface_energy_J_per_m2": 2.08, "work_function_eV": [4.84, 3.45], "mean_tensile_surface_stress_averaged_over_directions_N_per_m": 1.8, "outer_atoms_move_out_from_slab_middle_A": [{"Fe": -0.26, "Si": {"least": -0.07, "greatest": 0.11}}, {"Hf": -0.13}], "moment_within_spheres_of_topmost_atoms_μB": [{"Fe": 1.28}, {"Fe": 1.81}], "their_moment_within_spheres_in_the_crystal_μB": [{"Fe": 1.19}, {"Fe": 1.82}]}, "structure": {"cell": {"a": 5.048, "b": 7.787, "c": 17.048}, "sites": [["Hf", "4i", 0, 0, 0.1418], ["Hf", "8l", 0, 0.261, 0.4056], ["Fe", "4g", 0, 0.2535, 0], ["Fe", "8k", 0.25, 0.25, 0.25], ["Si", "4e", 0.2566, 0, 0], ["Si", "4f", 0.2599, 0.5, 0], ["Si", "4i", 0, 0, 0.3001], ["Si", "4j", 0.5, 0, 0.2114], ["Si", "8l", 0, 0.3506, 0.1358]], "relaxed_in": "r²SCAN", "starting_structure": "a calculated one from the Materials Project", "slab": {"atoms": 48, "thickness_A": 17.0, "surface_cell": {"a": 5.05, "b": 7.79, "gamma": 90.0}}}, "ground_state": {"method": "r²SCAN", "program": "dft", "energy_above_hull_meV_per_atom": 2, "magnetic_order": "antiferromagnetic", "kind_of_order_is_decided_in_this_method": false}, "notes_on_the_results": {"notes": ["Those differ slightly, which adds to the error of any difference between the runs, and can by itself fail a check.", "Another cut of this face gives 1.93 J/m², as the mean of its two sides.", "The remaining notes are on the crystal's structure and ground state.", "The magnetic order is undecided, since the lowest states are too close to rank with confidence."]}, "run_times": {"this_property": ["The learned potential PET-OMat, first guess at the structure, which DFT may not use (48 atoms): 10 s on 4 vCPUs (AMD EPYC).", "The learned potential PET-OMat, screening and relaxations of candidate slabs, 3 runs (at most 96 atoms): from 94 s (1 face) to 2.5 min (4 faces) on 16 vCPUs, summing to 5.8 min.", "r²SCAN relaxation in a fixed cell, 5 runs (spin-polarised, cell with vacuum): from 3.8 min (48 atoms, 40 k-points, 5 steps) to 26 min (96 atoms, 24 k-points, 13 steps) on 16 vCPUs (AMD EPYC), summing to 70 min.", "r²SCAN single point, 9 runs (spin-polarised): from 4.1 min (48 atoms, 77 k-points, cell with vacuum) to 13 min (96 atoms, 33 k-points, cell with vacuum) on 16 vCPUs (AMD EPYC), summing to 74 min.", "r²SCAN relaxation in a fixed cell, with its SCF unconverged (96 atoms, 24 k-points, spin-polarised, cell with vacuum): 70 min on 32 vCPUs (AMD EPYC).", "r²SCAN relaxation in a fixed cell, out of memory (96 atoms, 24 k-points, spin-polarised, cell with vacuum): 7 s on 32 vCPUs (AMD EPYC).", "r²SCAN relaxation in a fixed cell (96 atoms, 24 k-points, spin-polarised, cell with vacuum, 6 steps): 3.6 h on 32 vCPUs (AMD EPYC).", "Together these used 193 vCPU-hours.", "These runs were for 6 cuts of its faces together."]}}